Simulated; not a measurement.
{"formula": "SrRuO3", "space_group": "Cmmm", "property": "electric field gradients and quadrupole couplings", "method": {"name": "r²SCAN", "program": "dft", "known_error": "In our tests on 74 crystals, none a known magnet or with a U, 83 quadrupole couplings lay typically 10% from the measured ones, but small ones can be far off, and in four salts with nearly degenerate d orbitals Fe's Mössbauer splittings were mostly 1.6 to 3 times too large."}, "notes": ["The gradients are for atoms at rest. Vzz is the tensor's principal value of largest size. A coupling is the size of eQVzz/h, for the isotope's tabulated quadrupole moment Q (Stone, IAEA, INDC(NDS)-0833, 2021). A site's number counts its element's sites in the structure's order.", "The gradients are those of the magnetic state, whose order, uneven filling of the orbitals or slight distortion can give a site a gradient or an asymmetry that the structure's symmetry forbids. Where it makes a site's atoms differ, the largest is given. An NQR line leaves out the hyperfine field of that order, which would split it.", "The remaining notes are on the crystal's structure and ground state.", "Without a U, r²SCAN can turn an insulating oxide or halide with moments into a metal.", "r²SCAN can give a metal moments that are too large, or that the real one lacks, and can choose the wrong order."], "caution": "Some of these results are doubtful; see the notes after them.", "values": {"sites": {"Sr": {"Vzz_1e21_V_per_m2": 3.27, "asymmetry": 0.84, "isotope": "87Sr", "quadrupole_coupling_size_MHz": 24.2, "highest_NQR_line_MHz": 3.79}, "Ru": {"Vzz_1e21_V_per_m2": -19.0, "asymmetry": 0.02, "isotope": "101Ru", "quadrupole_coupling_size_MHz": 211, "highest_NQR_line_MHz": 63.3}, "O1": {"Vzz_1e21_V_per_m2": 11.8, "asymmetry": 0.24, "Vzz_axis": "towards a neighbouring Ru", "isotope": "17O", "quadrupole_coupling_size_MHz": 7.32, "highest_NQR_line_MHz": 2.17}, "O2": {"Vzz_1e21_V_per_m2": -11.4, "asymmetry": 0.36, "Vzz_axis": "along c", "isotope": "17O", "quadrupole_coupling_size_MHz": 7.05, "highest_NQR_line_MHz": 2.07}, "O3": {"Vzz_1e21_V_per_m2": 8.88, "asymmetry": 0.02, "Vzz_axis": "along c (towards a neighbouring Ru)", "isotope": "17O", "quadrupole_coupling_size_MHz": 5.5, "highest_NQR_line_MHz": 1.65}}}, "structure": {"cell": {"a": 5.561, "b": 11.157, "c": 3.88}, "sites": [["Sr", "4i", 0, 0.1479, 0], ["Ru", "4j", 0, 0.3881, 0.5], ["O", "4f", 0.25, 0.25, 0.5], ["O", "4h", 0.2266, 0, 0.5], ["O", "4i", 0, 0.3728, 0]], "relaxed_in": "r²SCAN", "starting_structure": "a calculated one from the Alexandria database"}, "ground_state": {"method": "r²SCAN", "program": "dft", "energy_above_hull_meV_per_atom": 96, "magnetic_order": "antiferromagnetic"}, "notes_on_the_results": {"notes": ["By Löwdin's projections, O1's p orbital along the axis of Vzz holds 1.48 electrons, and the two across it 1.75 each on average; O2's p orbital along the axis of Vzz holds 1.80 electrons, and the two across it 1.51 each on average; O3's p orbital along the axis of Vzz holds 1.49 electrons, and the two across it 1.70 each on average. These counts move charge from anions to cations, so they compare only between sites with like neighbours, and to about 0.03 electron. In our tests such counts followed large changes of a gradient, but not always those of about 10%.", "At Sr and Ru, a coarser mesh of k-points may change the gradient by up to a quarter, or by 0.04 × 10²¹ V/m² where it is small.", "Where the asymmetry is near 1, Vzz's sign and axis say little.", "The remaining notes are on the crystal's structure and ground state.", "The crystal lies 96 meV per atom above another structure of this formula, one from the Materials Project in space group Pnma.", "The ground state leaves out spin–orbit coupling, which is strong on Ru, and can change or remove the moments, and with them the order and any gap."]}, "run_times": {"this_property": ["r²SCAN single point with electric field gradients, 2 runs (20 atoms, spin-polarised): 60 s (378 k-points) and 84 s (800 k-points) on 16 vCPUs (AMD EPYC).", "r²SCAN single point (20 atoms, 378 k-points, spin-polarised): 39 s on 16 vCPUs (AMD EPYC).", "Together these used 49 vCPU-minutes."]}}